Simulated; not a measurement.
{"material": "amorphous Hf₇₆Sr₂₄ oxide", "family": "amorphous high-κ oxides", "design": {"base": "Hf", "second": "Sr", "second_percent": 24, "third": null, "third_percent": 0, "fourth": null, "fourth_percent": 0, "nitrogen": 0}, "nominal_atomic_percent": {"Hf": 27.54, "O": 63.77, "Sr": 8.7}, "method": "One cell of this glass, which learned potentials quenched from the melt and DFT then relaxed. One cell's values scatter about the glass's. Springs kept the hot anions from pairing. So fast a quench leaves more disorder than a real glass has, and the composition may really crystallise or unmix. VASP then calculated the cells in r²SCAN+rVV10 at one k-point, without spin. A cell counts as relaxed if no force is over 0.15 eV/Å. A learned potential proposes how the ions follow a strain or a field, and directions in which it slides are pinned. That can leave one cell's modulus a fifth too high. The moduli are Voigt's averages, an upper bound. Neighbours are counted within 1.32 times the cation's usual distance to its three nearest anions, and their means are over the cations. The mean bond length averages each kind of bond's median. The formation energy is from the elements' crystals and molecules, whose runs had their own cutoff and k-meshes, with no correction. The electrons' responses are plain r²SCAN's. The spectrum is of independent electrons on a finer mesh, with the empty bands raised by HSE06's shift. Tauc's line is fitted where α is 30,000 to 200,000 per cm, and no gap is given where it ends well below the cells' lowest transitions. The index is at 633 nm, from ε∞ in a finite field, with that spectrum's dispersion.", "check_against_measurements": {"summary": "Against measurements on dense films and bulk glasses of oxides and oxynitrides, this method's mean error, and its root-mean-square error in a change, were: density 1% low and 5% (45 cases); Young's modulus 18% low and 21% (29 cases); index 1% high and 3% (34 cases); dielectric constant κ 3% low and 37% (76 cases); Tauc gap 13% low and 23% (31 cases, and 1 with no value). Over amorphous materials of all sorts, they were 1% high and 2% for 50 bond lengths, and 1% high and 13% for 53 coordination numbers. No formation energy or thermal conductivity was compared.", "properties": {"density": {"bar": "met", "least_change_taken_as_resolved": "12%"}, "Young's modulus": {"bar": "missed, with an error in a change of 21% (23% among films), against a bar of 11% and 64% for predicting no change", "least_change_taken_as_resolved": "26%"}, "refractive index": {"bar": "missed, with an error in a change of 4.1% among films, against a bar of 3.5% and 19% for predicting no change", "least_change_taken_as_resolved": "7%"}, "dielectric constant κ": {"bar": "missed, with an error in a change of 37% (45% among films), against a bar of 15% and 90% for predicting no change", "least_change_taken_as_resolved": "57%"}, "Tauc gap": {"bar": "missed, with an error in a change of 23%, against a bar of 9% and 39% for predicting no change", "least_change_taken_as_resolved": "26%"}, "mean bond length": {"bar": "missed, with an error in a change of 2.7% among films, against a bar of 2% and 22% for predicting no change", "least_change_taken_as_resolved": "4%"}, "mean coordination number": {"bar": "missed, with an error in a change of 13% (15% among films), against a bar of 10% and 69% for predicting no change", "least_change_taken_as_resolved": "17%"}}}, "atoms_in_the_cell": {"Hf": 28, "O": 65, "Sr": 9}, "density_g_per_cm3": 8.522, "youngs_modulus_gpa": 127.22, "mean_coordination": 6.649, "mean_bond_length_angstrom": 2.232, "formation_energy_ev_per_atom": -3.672, "bulk_modulus_gpa": 131.792, "shear_modulus_gpa": 47.501, "failures": [], "structure_from_the_learned_potential": {"cubic_cell_side_angstrom": 11.032, "positions_angstrom": {"Hf": [[0.341, 6.014, 7.098], [6.382, 2.664, 2.311], [9.264, 6.39, 9.454], [4.572, 0.923, 0.138], [3.462, 2.137, 8.162], [4.755, 9.709, 6.586], [9.278, 5.102, 4.329], [1.05, 0.607, 10.584], [7.722, 9.812, 4.973], [8.736, 4.18, 1.153], [10.782, 8.523, 4.392], [4.383, 5.856, 8.078], [8.414, 0.875, 0.173], [6.718, 3.482, 9.628], [6.8, 9.118, 9.96], [10.883, 10.871, 2.492], [8.67, 7.997, 1.75], [6.776, 0.786, 7.833], [2.803, 9.351, 2.646], [2.728, 7.501, 5.585], [6.09, 6.153, 0.101], [3.435, 4.325, 0.484], [5.999, 9.83, 2.057], [1.875, 0.219, 5.859], [4.879, 0.937, 4.337], [0.739, 3.832, 10.061], [7.673, 7.09, 6.746], [2.06, 2.095, 2.479]], "O": [[6.589, 8.7, 6.339], [0.139, 1.946, 9.462], [6.585, 3.965, 0.685], [0.898, 9.905, 9.698], [4.582, 5.711, 1.345], [6.105, 5.893, 7.235], [2.725, 3.431, 9.547], [0.175, 5.385, 5.149], [1.781, 5.37, 0.135], [7.618, 6.073, 5.016], [2.048, 2.126, 6.764], [2.636, 8.643, 0.899], [3.125, 10.829, 7.419], [1.089, 10.165, 3.988], [10.075, 4.391, 2.607], [5.329, 7.396, 9.625], [10.63, 8.89, 2.039], [1.746, 7.761, 3.7], [2.519, 3.999, 2.692], [7.938, 10.957, 9.363], [8.022, 8.006, 8.691], [1.762, 0.102, 1.583], [5.192, 2.881, 4.004], [5.186, 1.066, 6.467], [4.328, 0.078, 2.366], [3.009, 0.75, 9.918], [7.353, 8.73, 3.218], [0.722, 7.966, 6.157], [5.198, 10.037, 0.059], [3.975, 7.945, 7.26], [5.67, 10.094, 8.448], [10.306, 0.382, 0.613], [7.895, 6.065, 1.491], [0.27, 1.714, 3.233], [6.451, 1.235, 0.713], [2.862, 1.351, 4.317], [8.516, 2.189, 1.779], [2.417, 5.955, 7.124], [4.195, 2.549, 1.287], [8.43, 2.752, 10.326], [9.334, 7.755, 10.91], [1.416, 2.609, 0.622], [6.596, 8.022, 0.763], [7.544, 3.99, 3.26], [4.329, 3.844, 7.344], [9.762, 7.057, 3.405], [10.09, 4.928, 10.771], [9.26, 5.996, 7.381], [9.052, 3.582, 5.565], [0.282, 4.346, 8.19], [5.342, 1.843, 9.371], [3.898, 6.14, 4.852], [7.491, 5.367, 9.719], [3.2, 9.509, 5.205], [7.888, 9.996, 0.868], [0.071, 0.14, 6.503], [0.029, 7.14, 8.815], [4.86, 4.828, 9.894], [9.109, 8.492, 5.769], [5.651, 10.164, 4.756], [4.639, 8.557, 2.744], [7.363, 2.704, 7.871], [9.485, 10.352, 3.929], [6.739, 0.809, 3.316], [7.975, 0.327, 6.304]], "Sr": [[0.697, 7.867, 11.014], [5.757, 6.531, 3.418], [10.222, 2.34, 7.302], [6.533, 3.885, 5.869], [9.002, 1.8, 4.115], [1.013, 5.774, 2.553], [2.848, 3.985, 5.257], [3.357, 9.212, 9.525], [10.254, 9.462, 7.945]]}}, "structure_relaxed_by_dft": {"cubic_cell_side_angstrom": 10.998, "positions_angstrom": {"Hf": [[0.323, 5.971, 7.056], [6.346, 2.664, 2.291], [9.259, 6.371, 9.429], [4.556, 0.92, 0.129], [3.467, 2.061, 8.1], [4.74, 9.656, 6.576], [9.234, 5.09, 4.263], [1.047, 0.615, 10.566], [7.702, 9.773, 4.975], [8.686, 4.17, 1.089], [10.751, 8.492, 4.388], [4.357, 5.805, 8.007], [8.383, 0.883, 0.155], [6.658, 3.537, 9.534], [6.771, 9.075, 9.919], [10.853, 10.834, 2.489], [8.641, 7.978, 1.752], [6.742, 0.803, 7.822], [2.822, 9.333, 2.662], [2.708, 7.463, 5.579], [6.071, 6.159, 0.126], [3.423, 4.306, 0.459], [6.014, 9.86, 2.037], [1.839, 0.205, 5.838], [4.85, 0.944, 4.339], [0.763, 3.81, 9.985], [7.66, 7.051, 6.732], [2.071, 2.086, 2.465]], "O": [[6.547, 8.631, 6.311], [0.098, 1.937, 9.454], [6.529, 3.929, 0.653], [0.907, 9.873, 9.679], [4.564, 5.689, 1.351], [6.147, 5.82, 7.296], [2.748, 3.411, 9.495], [0.176, 5.403, 5.086], [1.777, 5.356, 0.113], [7.586, 6.056, 4.995], [2.035, 2.103, 6.739], [2.658, 8.616, 0.911], [3.1, 10.784, 7.398], [1.097, 10.132, 3.987], [10.035, 4.39, 2.54], [5.368, 7.431, 9.613], [10.616, 8.853, 2.053], [1.757, 7.723, 3.7], [2.504, 3.993, 2.689], [7.927, 10.939, 9.313], [8.031, 7.99, 8.66], [1.76, 0.104, 1.572], [5.152, 2.879, 3.982], [5.118, 1.101, 6.49], [4.296, 0.098, 2.38], [3.001, 0.75, 9.865], [7.34, 8.738, 3.214], [0.719, 7.943, 6.154], [5.179, 10.006, 0.054], [3.959, 7.893, 7.257], [5.65, 10.069, 8.416], [10.27, 0.381, 0.619], [7.845, 6.04, 1.497], [0.271, 1.71, 3.214], [6.428, 1.16, 0.764], [2.835, 1.344, 4.314], [8.475, 2.2, 1.753], [2.388, 5.907, 7.088], [4.178, 2.537, 1.282], [8.351, 2.751, 10.261], [9.328, 7.721, 10.895], [1.455, 2.602, 0.598], [6.596, 8.019, 0.787], [7.513, 3.987, 3.243], [4.332, 3.817, 7.309], [9.705, 7.043, 3.399], [10.075, 4.887, 10.699], [9.231, 5.936, 7.378], [9.04, 3.582, 5.529], [0.294, 4.284, 8.112], [5.351, 1.835, 9.358], [3.95, 6.105, 4.924], [7.497, 5.376, 9.761], [3.199, 9.464, 5.189], [7.89, 9.975, 0.868], [0.029, 0.138, 6.48], [0.061, 7.096, 8.784], [4.846, 4.854, 9.849], [9.084, 8.451, 5.77], [5.652, 10.166, 4.789], [4.658, 8.573, 2.764], [7.344, 2.721, 7.817], [9.46, 10.318, 3.931], [6.709, 0.808, 3.313], [7.92, 0.353, 6.278]], "Sr": [[0.715, 7.843, 10.983], [5.733, 6.543, 3.415], [10.05, 2.311, 7.337], [6.513, 3.889, 5.812], [8.978, 1.798, 4.088], [1.0, 5.761, 2.519], [2.812, 3.96, 5.237], [3.355, 9.171, 9.508], [10.216, 9.43, 7.953]]}}, "run_times": ["melt and quench on the learned potential PET-MAD-S 1.6 (with VASP's single points, to correct its pressure), 6 runs (99 to 102 atoms): 6,601 to 10,725 s each on 4 vCPUs (AMD EPYC).", "r²SCAN+rVV10 relaxation in VASP, 6 runs (99 to 102 atoms): 475 to 1,347 s each on 16 vCPUs (AMD EPYC, Intel Xeon).", "r²SCAN response to a field in VASP, 4 runs (100 to 102 atoms): 1,695 to 5,933 s each on 16 vCPUs (AMD EPYC, Intel Xeon).", "r²SCAN+rVV10 force constants in VASP, 4 runs (100 to 102 atoms): 887 to 1,777 s each on 16 vCPUs (AMD EPYC, Intel Xeon).", "r²SCAN+rVV10 elastic constants in VASP, 6 runs (99 to 102 atoms): 912 to 1,689 s each on 16 vCPUs (AMD EPYC, Intel Xeon).", "HSE06 levels in VASP, 4 runs (100 to 102 atoms): 332 to 746 s each on 16 vCPUs (AMD EPYC).", "r²SCAN optical spectrum in VASP, 4 runs (100 to 102 atoms): 621 to 1,108 s each on 16 vCPUs (AMD EPYC)."]}